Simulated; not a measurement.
{"formula": "BeS", "space_group": "F-43m", "property": "relaxed structure and ground state", "method": {"name": "revPBE+D3", "program": "dft", "in_general": "The crystal is relaxed with density functional theory in a plane-wave PAW code, using revPBE+D3, with spin. That is revPBE, a GGA functional, with the D3(BJ) correction for dispersion forces. DFT starts from a learned potential's guess (PET-MAD or PET-OMat) where that lies near the starting structure, and from the starting structure too where the guess goes far. A few collinear magnetic orders are tried wherever a moment survives, and the relaxation keeps the starting symmetry unless such an order lowers it. All this is at 0 K, for perfectly ordered crystals, without zero-point energy, spin–orbit coupling or a Hubbard U."}, "structure": {"cell": {"a": 4.782}, "sites": [["Be", "4a", 0, 0, 0], ["S", "4c", 0.25, 0.25, 0.25]], "relaxed_in": "revPBE+D3", "starting_structure": "a measured one from the Crystallography Open Database", "before_relaxation": {"space_group": "F-43m", "cell": {"a": 4.85}, "sites": [["Be", "4a", 0, 0, 0], ["S", "4c", 0.25, 0.25, 0.25]]}}, "values": {"volume_Å3_per_atom": 13.67, "density_g_per_cm3": 2.49, "formation_energy_eV_per_atom": -1.074, "band_gap_eV": 3.09, "least_direct_gap_eV": 5.68, "magnetic_order": "none"}, "measured": ["Measured at an unlisted temperature: a = 4.850 Å (Wyckoff, Crystal Structures, volume 1, 1963; COD 9008836). That cell is probably in the old kX units, and so may be 0.2% too short. The relaxed volume is 4.2% smaller."], "notes_on_the_results": {"notes": ["Relaxed BeS: space group F-43m, 2 atoms in the primitive cell, 13.67 Å³ per atom, 2.49 g/cm³", "Neighbours: Be has 4 S at 2.07 Å [BeS₄ tetrahedron]. S has 4 Be at 2.07 Å. The shortest Be–Be distance is 3.38 Å.", "Formation energy: −1.074 eV per atom, from hcp Be (space group P6_3/mmc) and orthorhombic S₈ (space group Fddd).", "Magnetism: no moments survive from a start with parallel spins.", "Band gap (revPBE+D3): 3.09 eV, indirect, from Γ to X. The least direct gap is 5.68 eV, at Γ."]}, "run_times": {"this_calculation": ["revPBE+D3 single point, 2 runs (2 atoms): 1 s (7×7×7 k-mesh, spin-polarised) and 1 s (11×11×11 k-mesh) on 4 vCPUs (Intel Xeon).", "revPBE+D3 relaxation (2 atoms, 7×7×7 k-mesh, 5 steps): 2 s on 4 vCPUs (Intel Xeon).", "revPBE+D3 single point with band energies, 2 runs (2 atoms, 7×7×7 k-mesh): 1 s (bands at 73 k-points) and 1 s (bands at 6 k-points) on 4 vCPUs (Intel Xeon).", "s-dftd3, D3 dispersion energies at several volumes (2 atoms): 1 s on 4 vCPUs (AMD EPYC).", "Together these used 28 vCPU-seconds."]}}